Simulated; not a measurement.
{"formula": "Sc2Ni6Si", "space_group": "C2/m", "property": "relaxed structure and formation energy", "method": {"name": "r²SCAN", "program": "dft", "known_error": "On alloys and other crystals with few anions or none in our tests, it missed measured formation enthalpies by 0.05 eV per atom and volumes by 1.5% on average. Its competing phases and elements may have used one too. Put on one zero, their energies agreed within 0.13 meV per atom in nine of ten, but about one magnetic run in fifty ended in another state."}, "notes": ["A learned potential took the relaxation's first steps, and DFT finished it. No distortion of lower symmetry was looked for, except any that an order of spins or orbitals brings, so the crystal may be unstable against one.", "The hull is built from a list of measured and predicted phases of these elements, in the same method. Most of those were relaxed by a learned potential and then loosely by DFT, which in a few left the potential's cell as it was.", "In our tests the cohesive energies of 22 transition metals missed by 0.4 eV per atom on average, and a compound carries its elements' errors in proportion.", "The states at the Fermi level are averaged over about 0.1 eV.", "A label such as Ni1 counts that element's sites, in the structure's order.", "The formation energy is relative to hcp Sc (ferromagnetic in r²SCAN, unlike the real metal; the moments lower that metal by about 40 meV per Sc atom), ferromagnetic fcc Ni and diamond Si.", "Our list of phases has no other structure of this formula, so none was compared."], "structure": {"cell": {"a": 8.546, "b": 5.029, "c": 5.528, "beta": 103.28}, "sites": [["Sc", "4i", 0.3532, 0, 0.1469], ["Ni", "4i", 0.1234, 0, 0.6849], ["Ni", "8j", 0.1314, 0.2597, 0.3263], ["Si", "2a", 0, 0, 0]], "relaxed_in": "r²SCAN", "before_relaxation": {"source": "a calculated one from the Alexandria database", "space_group": "C2/m", "cell": {"a": 8.644, "b": 5.091, "c": 5.561, "beta": 103.39}, "sites": [["Sc", "4i", 0.3527, 0, 0.1463], ["Ni", "4i", 0.1242, 0, 0.6873], ["Ni", "8j", 0.1308, 0.2603, 0.3258], ["Si", "2a", 0, 0, 0]]}}, "values": {"formation_energy_eV_per_atom": -0.522, "energy_above_hull_meV_per_atom": 37, "cohesive_energy_eV_per_atom": 5.04, "band_gap_eV": 0.0, "states_at_fermi_level_per_eV_per_atom": 0.48, "unenhanced_sommerfeld_coefficient_mJ_per_K2_per_mol_of_atoms": 1.14, "density_g_per_cm3": 6.75, "volume_Å3_per_atom": 12.85, "magnetic_order": "none", "dimensions_of_bonding": 3, "is_polar": false, "nearest_neighbours_Å": {"Ni–Si": 2.23, "Sc–Ni": 2.65}, "neighbours": {"Sc": "11 Ni at 2.65 to 3.13 Å, 3 Si (1 at 2.94 and 2 at 3.00 Å) and 3 Sc (2 at 3.28 and 1 at 3.29 Å)", "Ni1": "1 Si at 2.23 Å, 7 Ni at 2.39 to 2.58 Å and 3 Sc (2 at 2.67 and 1 at 2.84 Å)", "Ni2": "1 Si at 2.30 Å, 6 Ni at 2.39 to 2.61 Å and 4 Sc at 2.65 to 3.13 Å", "Si": "6 Ni (2 at 2.23 and 4 at 2.30 Å) and 6 Sc (2 at 2.94 and 4 at 3.00 Å) [icosahedron]"}, "lowest_mixture_of_other_formulas": [{"formula": "ScNi3", "space_group": "R-3m", "share_of_atoms": 0.527, "formation_energy_eV_per_atom": -0.401, "structure_is_by_analogy": true}, {"formula": "Sc6Ni16Si7", "space_group": "Fm-3m", "share_of_atoms": 0.358, "formation_energy_eV_per_atom": -0.767, "structure_is_from": "the Materials Project"}, {"formula": "Sc2Ni9Si3", "space_group": "C2/c", "share_of_atoms": 0.115, "formation_energy_eV_per_atom": -0.633, "structure_is_from": "Alexandria"}], "energy_above_that_mixture_meV_per_atom": 37}, "notes_on_the_results": {"notes": ["The relaxed crystal is itself among the listed phases, one from Alexandria.", "No lower state came from starting with parallel spins."]}, "run_times": {"relaxation_and_ground_state": ["The learned potential PET-OMat, first guess at the structure, which DFT may not use (9 atoms): 11 s on 4 vCPUs (AMD EPYC).", "r²SCAN single point, 2 runs (9 atoms): 13 s (72 k-points, spin-polarised) and 13 s (294 k-points, light settings) on 4 vCPUs (AMD EPYC).", "r²SCAN single point, 3 runs (9 atoms): from 9 s (294 k-points, spin-polarised, light settings) to 14 s (756 k-points) on 16 vCPUs (AMD EPYC), summing to 33 s.", "r²SCAN relaxation (9 atoms, 384 k-points, 8 steps): 21 s on 16 vCPUs (AMD EPYC).", "r²SCAN single point with band energies (9 atoms, 384 k-points, bands at 490 k-points): 16 s on 16 vCPUs (AMD EPYC).", "Together these used 21 vCPU-minutes."]}}